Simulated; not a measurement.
{"formula": "YAuAl2", "space_group": "Cmcm", "property": "plasma frequency and Fermi velocity", "method": {"name": "r²SCAN", "program": "The DFT code and BoltzTraP2 26.3.1", "known_error": "In our tests on 28 metals, its plasma frequencies missed the measured ones by 13% in the median and were mostly too high, most of all in the magnets Fe and FeSn, at 1.7 and 2.6 times the measured."}, "notes": ["BoltzTraP2 interpolated the bands from 561 irreducible k-points. The sums over the Fermi surface are at 300 K, without spin–orbit coupling. The plasma frequency is Drude's, unscreened. All electrons are taken to have one mean free path λ, which isn't calculated. Correlations that make electrons heavier are left out."], "values": {"plasma_frequency_eV": 3.66, "rms_fermi_velocity_1e5_m_per_s": 6.26, "resistivity_times_mean_free_path_1e-16_ohm_m2": 24.8, "lowest_plasma_frequency_eV": 3.5, "highest_plasma_frequency_eV": 3.83, "resistivity_times_mean_free_path_along_best_axis_1e-16_ohm_m2": 21.9, "resistivity_times_mean_free_path_along_worst_axis_1e-16_ohm_m2": 29.5}, "structure": {"cell": {"a": 4.412, "b": 10.305, "c": 6.796}, "sites": [["Y", "4c", 0, 0.0777, 0.25], ["Au", "4c", 0, 0.7907, 0.25], ["Al", "8f", 0, 0.3707, 0.0529]], "relaxed_in": "r²SCAN", "starting_structure": "a calculated one from the Alexandria database"}, "ground_state": {"method": "r²SCAN", "program": "dft", "energy_above_hull_meV_per_atom": 16, "magnetic_order": "none"}, "notes_on_the_results": {"notes": ["The plasma frequency is 3.83 eV along b, 3.65 along c and 3.50 along a, with a root mean square of 3.66. On their own k-mesh, these sums have 0.25 states per eV and atom at the Fermi level.", "The resistivity times λ is 21.9 × 10⁻¹⁶ Ω m² along b, 24.2 along c and 29.5 along a, with a harmonic mean of 24.8."]}, "run_times": {"this_property": ["r²SCAN single point with band energies (8 atoms, 288 k-points, bands at 102 k-points): 14 s on 4 vCPUs (AMD EPYC).", "r²SCAN single point with band energies, 4 runs (8 atoms, 288 k-points): from 7 s (bands at 240 k-points) to 9 s (bands at 561 k-points) on 16 vCPUs (AMD EPYC), summing to 33 s.", "BoltzTraP2, band interpolation and Boltzmann transport, 3 runs (8 atoms, 5 bands): from 6 s (102 irreducible k-points) to 9 s (561 irreducible k-points) on 4 vCPUs (AMD EPYC), summing to 22 s.", "Together these used 11 vCPU-minutes."]}}